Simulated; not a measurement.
{"material": "bilayer CrOCl", "family": "bilayers of layered halides, oxides and other crystals", "design": {"layer": "CrOCl"}, "joint": "bilayer CrOCl", "method": "Two layers in vacuum, at 0 K, with their atoms and lattice relaxed in r²SCAN+rVV10 (PAW, 500 eV, and 700 eV for the lattice). They are also pressed up to 1.2 Å closer and relaxed again, and the lower minimum is kept. Stiffnesses are those between the layers' centres of mass, with each plane of atoms free to move as a whole, and that for shear is the mean of two directions. The parted layers keep the joint's lattice. Where a crystal has two unlike gaps that alternate, only one is calculated. Band gaps are found on a k-mesh, where any spin–orbit shift is r²SCAN's, and any shift to HSE06 is interpolated from a mesh that may be coarser. Energies and forces have no spin–orbit coupling or dipole correction. No other stacking, magnetic order or charge-density wave is sought.", "check_against_measurements": {"summary": "The gap was compared with those of 43 bulk crystals (Crystallography Open Database), 36 of them with halogens outermost. On the 40 that gave a value it was 0.02 Å too wide on average, and 0.11 Å off in a change between two of them, against 1.0 Å for predicting none. Only three had gaps under 2 Å, which came out about 0.16 Å too narrow, and without them the error is 0.09 Å against 0.46. All but one had at most 8 atoms in a layer's cell, as only half of the list does. The comparison leaves out hydroxides, which are unchecked, and five layers with pnictogens outermost that had been compared earlier, one of which was 1.1 Å wider than its bulk crystal. The stiffnesses were compared with 13 crystals' each, nearly all from a bulk crystal's elastic constants or vibrations, which needn't be a bilayer's. A change in the shear stiffness was off by a factor of 2.3, against 2.7 for predicting none, and one in the normal stiffness by a factor of 2.6, which is no better than predicting none. Without that same pnictogen the factors are 1.5 and 1.9. The work of separation is unchecked.", "properties": {"gap between the layers": {"bar": "met", "least_change_taken_as_resolved": "0.35 Å"}}, "failed": {"normal stiffness": "an error in a change of 0.96 in the logarithm, against a bar of 0.25 and 0.88 for predicting no change"}}, "start": "The layers began as they lie in a library's structure of the crystal, in space group 59, which a learned potential had relaxed. Their gap began at 2.89 Å. Once relaxed, they were pressed 1.2 Å closer and relaxed again, which led to the same energy, within 0.002 J/m².", "spins": "The spins began parallel. In one layer as it began, they lower the cell's energy by 4.90 eV. The cell's moment is 12.00 μB.", "k_mesh": [17, 14], "values": {"normal_stiffness_GPa_per_nm": 45.0, "breathing_mode_per_cm": 30.0, "breathing_mode_share_of_rigid_motion": 1.0, "shear_stiffness_GPa_per_nm": 20.1, "shear_modes_per_cm": [19.4, 20.8], "gap_between_outermost_nuclei_angstrom": 2.659, "nearest_atoms": "Cl–Cl", "nearest_distance_angstrom": 3.65, "work_of_separation_J_per_m2": 0.237, "rigid_pull_angstrom_and_J_per_m2": [[-0.361, 0.0442], [-0.181, 0.0094], [-0.001, 0.0], [0.179, 0.0064], [0.359, 0.0218], [0.539, 0.0414], [0.719, 0.0622], [0.899, 0.0824], [1.079, 0.101]], "one_layer_as_it_lies_in_the_joint": {"method": "HSE06 without spin–orbit coupling", "band_gap_eV": 3.44}, "bilayer": {"method": "HSE06 without spin–orbit coupling", "band_gap_eV": 3.38}}, "structure_before_relaxing": {"lattice_angstrom": [[3.1901, 0.0, 0.0], [0.0, 3.8666, 0.0], [0.0, 0.0, 29.16]], "symbols": ["Cr", "Cl", "O", "Cr", "O", "Cl", "Cr", "Cl", "O", "Cr", "O", "Cl"], "positions_angstrom": [[0.0, 0.0, 11.447], [1.595, 0.0, 13.137], [0.0, 1.933, 11.019], [1.595, 1.933, 9.76], [1.595, 0.0, 10.189], [0.0, 1.933, 8.07], [0.0, 0.0, 19.4], [1.595, 0.0, 21.09], [0.0, 1.933, 18.971], [1.595, 1.933, 17.713], [1.595, 0.0, 18.141], [0.0, 1.933, 16.023]], "layer": [0, 0, 0, 0, 0, 0, 1, 1, 1, 1, 1, 1]}, "structure": {"lattice_angstrom": [[3.181, 0.0, 0.0], [0.0, 3.8496, 0.0], [0.0, 0.0, 27.0]], "symbols": ["Cr", "Cl", "O", "Cr", "O", "Cl", "Cr", "Cl", "O", "Cr", "O", "Cl"], "positions_angstrom": [[0.0, 0.0, 10.481], [1.59, 0.0, 12.171], [0.0, 1.925, 10.055], [1.59, 1.925, 8.801], [1.59, 0.0, 9.226], [0.0, 1.925, 7.109], [0.0, 0.0, 18.2], [1.59, 0.0, 19.892], [0.0, 1.925, 17.775], [1.59, 1.925, 16.52], [1.59, 0.0, 16.946], [0.0, 1.925, 14.83]], "layer": [0, 0, 0, 0, 0, 0, 1, 1, 1, 1, 1, 1]}, "run_times": ["r²SCAN+rVV10 single points (6 atoms): 9 s on 4 vCPUs (AMD EPYC).", "r²SCAN+rVV10 single points (6 atoms): 12 s on 16 vCPUs (AMD EPYC).", "r²SCAN+rVV10 relaxation of the lattice in the DFT code, 2 runs (12 atoms): 116 to 368 s each on 16 vCPUs (AMD EPYC, Intel Xeon).", "r²SCAN+rVV10 relaxation, 3 runs (6 to 12 atoms): 19 to 24 s each on 16 vCPUs (AMD EPYC).", "r²SCAN+rVV10 single points, 41 runs (12 atoms): 27 to 229 s each on 16 vCPUs (AMD EPYC, Intel Xeon).", "r²SCAN+rVV10 band edges, 4 runs (6 to 12 atoms): 8 to 24 s each on 16 vCPUs (AMD EPYC).", "HSE06 band edges, 2 runs (6 to 12 atoms): 100 to 580 s each on 16 vCPUs (AMD EPYC, Intel Xeon)."]}